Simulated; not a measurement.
{"formula": "BaMgBiSb", "space_group": "I4/mmm", "property": "Mössbauer parameters", "of": {"nucleus": "121Sb"}, "method": {"name": "r²SCAN+rVV10", "program": "dft", "known_error": "In our tests its isomer shifts missed 16 measured ones by 0.5 mm/s on average, and its quadrupole couplings missed 83 measured ones of various elements, three of them Sb's, by 10% in the median."}, "notes": ["The parameters are for atoms at rest. Velocities are for the γ ray of 37.13 keV. The coupling is eQVzz, for the ground level's tabulated quadrupole moment Q of −543 mb (Stone, IAEA, INDC(NDS)-0833, 2021).", "The isomer shift is against InSb, from the density at the nucleus by a straight line that is fitted to the measured shifts of 16 sites. In our tests that line put InSb itself at +0.47 mm/s, and not at zero. How well it ranks similar crystals hasn't been tested.", "Spin–orbit coupling is left out, which can move the gradients at and beside Bi and Sb. In our tests it moved some heavy elements' by next to nothing, and Bi's in Bi₂Se₃ by over half."], "caution": "The crystal's structure or ground state is in some doubt; see the notes after the results.", "values": {"sites": {"Sb": {"isomer_shift_mm_per_s": -1.46, "quadrupole_coupling_mm_per_s": 24.4, "Vzz_1e21_V_per_m2": -55.7, "asymmetry": 0.23, "Vzz_axis": "along c"}}}, "structure": {"cell": {"a": 4.59, "c": 25.017}, "sites": [["Ba", "4e", 0, 0, 0.1095], ["Mg", "4d", 0, 0.5, 0.25], ["Bi", "4e", 0, 0, 0.3234], ["Sb", "4c", 0, 0.5, 0]], "relaxed_in": "r²SCAN+rVV10", "starting_structure": "a calculated one from the Open Quantum Materials Database"}, "ground_state": {"method": "r²SCAN+rVV10", "program": "dft", "energy_above_hull_meV_per_atom": 85, "magnetic_order": "none"}, "notes_on_the_results": {"notes": ["By Löwdin's projections, Sb's valence shell holds 1.68 s and 3.40 p electrons, of which the p orbital along the axis of Vzz holds 1.49 electrons, and the two across it 0.95 each on average. These counts move charge from anions to cations, so they compare only between sites with like neighbours, and to about 0.03 electron. In our tests such counts followed large changes of a gradient, but not always those of about 10%. In a few test crystals an s electron was worth about −19 mm/s of shift, and a p electron +1.", "The remaining notes are on the crystal's structure and ground state.", "The crystal lies 85 meV per atom above another structure of this formula, one from OQMD in space group I4/mmm too but with its atoms arranged differently.", "Spin–orbit coupling takes the ground state's density of states at the Fermi level from 0.18 to 0.10 per eV per atom."]}, "run_times": {"this_property": ["r²SCAN+rVV10 single point with electric field gradients, 2 runs (8 atoms): 12 s (800 k-points) and 24 s (1,600 k-points) on 16 vCPUs (Intel Xeon).", "r²SCAN+rVV10 single point (8 atoms, 324 k-points): 62 s on 4 vCPUs (Intel Xeon).", "Together these used 14 vCPU-minutes."]}}